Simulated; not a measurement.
{"formula": "CaLaNi6Pt2B2", "space_group": "P6/mmm", "property": "electric field gradients and quadrupole couplings", "method": {"name": "r²SCAN", "program": "our DFT code", "known_error": "These runs use's own PAW data, which differ from the ground state's."}, "notes": ["The gradients are for atoms at rest. Vzz is the tensor's principal value of largest size. A coupling is the size of eQVzz/h, for the isotope's tabulated quadrupole moment Q (Stone, IAEA, INDC(NDS)-0833, 2021).", "Spin–orbit coupling is left out, which can move the gradients at and beside Pt. In our tests it moved some heavy elements' by next to nothing, and Bi's in Bi₂Se₃ by over half.", "We haven't compared a gradient at Pt with measurement, so the known error doesn't cover it."], "caution": "Some of these results are doubtful; see the notes after them.", "structure": {"cell": {"a": 5.138, "c": 7.067}, "sites": [["Ca", "1a", 0, 0, 0], ["La", "1b", 0, 0, 0.5], ["Ni", "6i", 0.5, 0, 0.3042], ["Pt", "2c", "1/3", "2/3", 0], ["B", "2d", "1/3", "2/3", 0.5]], "relaxed_in": "r²SCAN", "starting_structure": "a calculated one from the Open Quantum Materials Database"}, "values": {"sites": {"Ca": {"Vzz_1e21_V_per_m2": 5.61, "asymmetry": 0.0, "isotope": "43Ca", "quadrupole_coupling_size_MHz": 5.54, "highest_NQR_line_MHz": 1.19}, "La": {"Vzz_1e21_V_per_m2": 27.0, "asymmetry": 0.0, "isotope": "139La", "quadrupole_coupling_size_MHz": 135, "highest_NQR_line_MHz": 28.8}, "Ni": {"Vzz_1e21_V_per_m2": 2.73, "asymmetry": 0.94, "isotope": "61Ni", "quadrupole_coupling_size_MHz": 10.7, "highest_NQR_line_MHz": 6.09}, "Pt": {"Vzz_1e21_V_per_m2": -9.95, "asymmetry": 0.0, "Vzz_axis": "along c"}, "B": {"Vzz_1e21_V_per_m2": -0.41, "asymmetry": 0.0, "isotope": "11B", "quadrupole_coupling_size_MHz": 0.399, "highest_NQR_line_MHz": 0.2}}}, "ground_state": {"method": "r²SCAN", "program": "our DFT code", "energy_above_hull_meV_per_atom": 74, "magnetic_order": "none"}, "notes_on_the_results": {"notes": ["By Löwdin's projections in our DFT code, Pt's d orbitals hold 9.14 electrons, and dxy + dx²−y² − (dxz + dyz)/2 − dz² is +0.15, with z along the axis of Vzz. These counts move charge from anions to cations, so they compare only between sites with like neighbours, and to about 0.03 electron. A positive imbalance makes Vzz more positive, but uneven p orbitals, which aren't counted, often outweigh it.", "The gradient at Pt is what is left of large parts that cancel.", "The gradient at Ni is less sure than the known error says. In our repeats of gradients over 0.3 × 10²¹ V/m² that passed our other checks, our DFT code's and VASP's sizes differed by over a quarter at 17 of 48 sites of Ni, against 4% of the sites of most other elements.", "At Ca, La, Ni and B, a coarser mesh of k-points may change the gradient by up to a quarter, or by 0.04 × 10²¹ V/m² where it is small.", "Where the asymmetry is near 1, Vzz's sign and axis say little."]}, "run_times": {"this_property": ["Our DFT code, r²SCAN single point with electric field gradients (12 atoms, 1,323 k-points): 76 s on 4 vCPUs (Intel Xeon).", "Our DFT code, r²SCAN single point with electric field gradients on a coarser k-mesh as a check (12 atoms, 700 k-points): 50 s on 4 vCPUs (Intel Xeon).", "Our DFT code, r²SCAN single point (12 atoms, 700 k-points): 49 s on 4 vCPUs (Intel Xeon).", "Together these used 12 vCPU-minutes."]}}